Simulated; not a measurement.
{"material": "amorphous Ca₇₀Ti₂₀La₁₀", "nominal_atomic_percent": {"Ca": 70.0, "La": 10.0, "Ti": 20.0}, "how_its_cells_were_made": "The learned potential PET-MAD-S 1.6 cooled 6 melts of about 100 atoms (starting temperature 1600 to 1800 K) at 18 to 60 K/ps, with its pressure corrected to DFT's, to 45% of their starting temperature, and then to 300 K in a few ps. VASP, in r²SCAN at one k-point, without spin, then relaxed each glass's atoms and volume at 0 K. So fast a quench leaves more disorder than a real glass has, and the composition may really crystallise or unmix.", "caution": "Some of these results are doubtful; see the notes after them.", "cell": "Number 5 of 6. One cell's values scatter about the glass's.", "atoms_in_the_cell": {"Ca": 70, "La": 10, "Ti": 20}, "structure": {"method": "A learned potential's quench, relaxed in r²SCAN by VASP.", "cubic_cell_side_angstrom": 15.568, "positions_angstrom": {"Ca": [[10.21, 11.92, 4.01], [4.63, 14.67, 4.21], [1.53, 11.05, 7.93], [8.59, 7.16, 9.88], [5.39, 3.32, 13.62], [10.85, 8.61, 5.93], [8.63, 2.56, 0.49], [3.82, 3.31, 1.39], [4.11, 10.66, 5.23], [2.47, 5.8, 14.62], [5.45, 0.12, 0.58], [11.36, 13.02, 10.46], [6.74, 3.22, 3.6], [6.46, 6.14, 0.63], [6.59, 11.95, 2.61], [1.61, 5.36, 6.9], [14.7, 1.49, 11.3], [11.82, 5.84, 15.35], [2.11, 1.49, 13.79], [1.06, 13.88, 5.55], [6.95, 1.23, 6.76], [1.57, 11.85, 2.23], [9.19, 11.13, 8.43], [11.24, 1.38, 9.96], [9.78, 5.55, 3.05], [2.02, 4.02, 10.64], [5.06, 14.15, 12.47], [13.87, 11.43, 3.73], [8.11, 14.73, 9.61], [1.83, 1.41, 8.0], [14.69, 7.68, 8.12], [1.58, 0.09, 2.1], [13.63, 5.67, 4.63], [11.32, 5.49, 7.68], [5.3, 5.93, 11.08], [10.9, 2.41, 5.81], [15.18, 2.22, 4.81], [3.34, 2.46, 4.89], [4.93, 4.33, 7.81], [1.43, 14.26, 10.57], [11.62, 2.37, 13.67], [4.46, 11.91, 15.26], [15.16, 7.41, 1.11], [4.9, 1.53, 10.33], [11.95, 8.59, 2.48], [11.72, 8.78, 9.72], [1.24, 9.84, 14.33], [8.69, 5.19, 13.24], [8.08, 5.33, 6.32], [14.88, 4.42, 13.36], [8.58, 15.41, 3.46], [14.04, 15.22, 7.95], [14.8, 11.07, 10.95], [7.07, 8.73, 6.96], [8.24, 3.4, 9.77], [11.12, 14.96, 0.63], [13.19, 11.51, 7.28], [13.8, 8.07, 13.14], [1.13, 13.4, 14.26], [13.1, 14.9, 3.73], [0.74, 8.74, 4.71], [4.78, 6.43, 4.64], [1.48, 7.56, 11.16], [3.67, 8.61, 1.72], [10.59, 14.41, 6.76], [7.76, 8.59, 3.26], [12.02, 5.2, 11.16], [12.17, 2.79, 2.22], [4.32, 13.9, 8.24], [7.13, 12.79, 6.25]], "La": [[3.51, 10.85, 11.16], [14.26, 3.6, 8.3], [1.59, 5.34, 3.22], [8.03, 0.84, 12.77], [4.75, 8.37, 13.5], [13.41, 14.23, 13.15], [14.35, 0.62, 15.55], [0.07, 3.61, 1.21], [3.86, 8.23, 8.37], [8.28, 13.29, 15.37]], "Ti": [[10.35, 8.21, 12.89], [6.58, 10.83, 12.78], [11.64, 10.34, 12.38], [9.24, 8.05, 15.45], [8.88, 10.31, 11.41], [7.12, 9.78, 0.0], [11.85, 11.81, 0.75], [10.91, 12.58, 13.74], [6.58, 11.96, 10.43], [13.57, 11.4, 14.09], [6.2, 9.3, 10.56], [8.48, 12.92, 12.36], [9.25, 10.46, 14.09], [11.71, 9.47, 15.04], [14.11, 13.2, 0.69], [10.31, 14.97, 12.99], [7.7, 8.43, 13.13], [5.23, 10.8, 8.44], [9.54, 10.35, 1.19], [14.21, 10.52, 0.75]]}}, "density": {"method": "The volume that VASP's r²SCAN gave after the learned potential's quench.", "known_error": "Against 31 measured amorphous metals it was 3% high on average, and its root-mean-square error in a change was 9%.", "g_per_cm3": 2.27}, "resistivity": {"method": "Calculated by the Kubo–Greenwood formula, in r²SCAN without spin, by our plane-wave PAW DFT code, at 500 eV on a shifted 3×3×3 mesh. The formula's delta function is broadened to a half-width of 0.1 eV at 1/e of its height. The conductivity is averaged over the axes. The structure is VASP's relaxed one, with no thermal motion, so the temperature enters only by the Fermi function. Spin–orbit coupling, localisation beyond the cell, and a real sample's impurities, voids and surfaces are left out.", "known_error": "It narrowly missed our bar on 93 measured amorphous metals with under 40% of Mn, Fe and Co. It was about 10% low on average, and the root-mean-square error of the logarithm was 26% (32% among films), against 53% for one constant. By a split made afterwards, the 71 that are based on transition metals give 21% against 28%, with 83% of clearly different pairs in the right order, where our bar is 85%. All ten that measure over 300 µΩ cm came out at 0.4 to 0.7 of that. Only one of the 93 held nitrogen, and none was a boride or phosphide of an early transition metal.", "at_300_k_microohm_cm": 146.0, "at_other_broadenings_microohm_cm": {"0.05 eV": 145.0, "0.2 eV": 149.0, "0.4 eV": 166.0}, "notes_on_the_results": {"cautions": ["Among the checked alloys that were calculated at 100 to 200 µΩ cm, one constant did as well as this method (22%), so a small difference from another such alloy may not be real."]}}, "density_of_states": {"method": "Our sums over the same levels, in r²SCAN without spin, by our plane-wave PAW DFT code, each broadened by exp(−x²/s²) with s = 0.15 eV, and counting both spins.", "known_error": "It wasn't checked against measurements. A measured Sommerfeld coefficient is larger than the bare one, by the electrons' coupling to vibrations and spins.", "at_the_fermi_level_per_ev_and_atom": 1.2}, "notes_on_the_results": {"caution": ["Some or all of this alloy's cells have partly unmixed, into domains about as wide as a cell. So the values can depend on the cell's size, and needn't be a uniform glass's."]}, "run_times": ["r²SCAN ground state and Kubo–Greenwood sums in our DFT code (100 atoms): 531 s on 60 vCPUs (Intel Xeon)."]}